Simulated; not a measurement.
{"formula": "Tl3InSn3S8", "space_group": "R-3m", "property": "plasma frequency and Fermi velocity", "method": {"name": "r²SCAN+rVV10", "program": "The DFT code and BoltzTraP2 26.3.1", "known_error": "In our tests on 28 metals, its plasma frequencies missed the measured ones by 13% in the median and were mostly too high, most of all in the magnets Fe and FeSn, at 1.7 and 2.6 times the measured."}, "notes": ["BoltzTraP2 interpolated the bands from 72 irreducible k-points. The sums over the Fermi surface are at 300 K, without spin–orbit coupling. The plasma frequency is Drude's, unscreened. All electrons are taken to have one mean free path λ, which isn't calculated. Correlations that make electrons heavier are left out."], "structure": {"cell": {"a": 7.601, "c": 22.556}, "sites": [["Tl", "9d", 0.5, 0, 0.5], ["In", "3a", 0, 0, 0], ["Sn", "9e", 0.5, 0, 0], ["S", "6c", 0, 0, 0.2663], ["S", "18h", 0.1661, 0.8339, 0.0656]], "relaxed_in": "r²SCAN+rVV10", "starting_structure": "a calculated one from the Alexandria database"}, "values": {"plasma_frequency_eV": 2.7, "rms_fermi_velocity_1e5_m_per_s": 3.6, "resistivity_times_mean_free_path_1e-16_ohm_m2": 26.7, "lowest_plasma_frequency_eV": 2.54, "highest_plasma_frequency_eV": 3.01, "resistivity_times_mean_free_path_along_best_axis_1e-16_ohm_m2": 21.9, "resistivity_times_mean_free_path_along_worst_axis_1e-16_ohm_m2": 29.9}, "ground_state": {"method": "r²SCAN+rVV10", "program": "dft", "energy_above_hull_meV_per_atom": 49, "magnetic_order": "none"}, "notes_on_the_results": {"notes": ["The plasma frequency is 2.54 eV in the ab plane and 3.01 along c, with a root mean square of 2.70. On their own k-mesh, these sums have 0.54 states per eV and atom at the Fermi level.", "The resistivity times λ is 29.9 × 10⁻¹⁶ Ω m² in the ab plane and 21.9 along c, with a harmonic mean of 26.7."]}, "run_times": {"this_property": ["r²SCAN+rVV10 single point with band energies, 3 runs (15 atoms, 5×5×5 k-mesh): from 7 s (bands at 72 k-points) to 37 s (bands at 320 k-points) on 16 vCPUs, summing to 56 s.", "BoltzTraP2, band interpolation and Boltzmann transport, 2 runs (15 atoms, 3 bands): 2 s (72 irreducible k-points) and 3 s (28 irreducible k-points) on 4 vCPUs (AMD EPYC).", "Together these used 15 vCPU-minutes."]}}